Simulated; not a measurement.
{"formula": "BiCuSnS4", "space_group": "Imma", "property": "relaxed structure and formation energy", "method": {"name": "r²SCAN", "program": "dft", "known_error": "On compounds other than oxides and halides in our tests, it missed measured formation enthalpies by 0.06 eV per atom and volumes by 1.6% on average. Its competing phases and elements may have used any of our builds. Put on one zero, their energies agreed within 0.13 meV per atom in nine of ten, but about one magnetic run in fifty ended in another state."}, "notes": ["A learned potential took the relaxation's first steps, and DFT finished it. No distortion of lower symmetry was looked for, except any that an order of spins or orbitals brings, so the crystal may be unstable against one.", "The hull is built from a list of measured and predicted phases of these elements, in the same method. Most of those were relaxed by a learned potential and then loosely by DFT, which in a few left the potential's cell as it was.", "In our tests the cohesive energies of 22 transition metals missed by 0.4 eV per atom on average, and a compound carries its elements' errors in proportion.", "Without spin–orbit coupling, which lowers free atoms of Tl, Pb, Bi and Po, the cohesive energy is too high.", "A label such as S1 counts that element's sites, in the structure's order.", "Our list of phases has no other structure of this formula, so none was compared.", "r²SCAN puts Cu's and Ag's filled d levels too high, so such a compound's gap is typically 0.6 to 1.1 eV too narrow, and can close."], "caution": "Some of these results are doubtful; see the notes after them.", "structure": {"cell": {"a": 7.62, "b": 7.738, "c": 10.723}, "sites": [["Bi", "4c", 0.25, 0.25, 0.25], ["Cu", "4e", 0, 0.25, 0.6331], ["Sn", "4a", 0, 0, 0], ["S", "8h", 0, 0.0107, 0.7598], ["S", "8i", 0.239, 0.25, 0.9893]], "relaxed_in": "r²SCAN", "before_relaxation": {"source": "a calculated one from the Alexandria database", "space_group": "Imma", "cell": {"a": 7.681, "b": 7.806, "c": 10.792}, "sites": [["Bi", "4c", 0.25, 0.25, 0.25], ["Cu", "4e", 0, 0.25, 0.6321], ["Sn", "4a", 0, 0, 0], ["S", "8h", 0, 0.01, 0.7586], ["S", "8i", 0.2392, 0.25, 0.9892]]}}, "values": {"formation_energy_eV_per_atom": -0.391, "energy_above_hull_meV_per_atom": 57, "cohesive_energy_eV_per_atom": 3.43, "band_gap_eV": 0.0, "states_at_fermi_level_per_eV_per_atom": 0.03, "unenhanced_sommerfeld_coefficient_mJ_per_K2_per_mol_of_atoms": 0.08, "density_g_per_cm3": 5.46, "volume_Å3_per_atom": 22.58, "magnetic_order": "none", "formation_energy_with_spin_orbit_eV_per_atom": -0.339, "band_gap_with_spin_orbit_eV": 0.0, "states_at_fermi_level_with_spin_orbit_per_eV_per_atom": null, "dimensions_of_bonding": 3, "is_polar": false, "nearest_neighbours_Å": {"Cu–S": 2.3, "Sn–S": 2.58, "Bi–S": 2.78}, "neighbours": {"Bi": "6 S (4 at 2.78 and 2 at 2.80 Å) [BiS₆ octahedron, angles 87 to 93°]", "Cu": "4 S (2 at 2.30 and 2 at 2.38 Å) [CuS₄ tetrahedron]", "Sn": "6 S (2 at 2.58 and 4 at 2.66 Å) [SnS₆ octahedron, angles 86 to 94°]", "S1": "1 Cu at 2.30 Å, 1 Sn at 2.58 Å and 2 Bi at 2.78 Å", "S2": "1 Cu at 2.38 Å, 2 Sn at 2.66 Å and 1 Bi at 2.80 Å"}, "shortest_distances_of_other_pairs_Å": {"Bi–Bi": 3.81, "Bi–Sn": 3.82, "Sn–Sn": 3.87}, "lowest_mixture_of_other_formulas": [{"formula": "Cu3SnS4", "space_group": "I-42m", "share_of_atoms": 0.381, "formation_energy_eV_per_atom": -0.435, "structure_is_from": "Alexandria"}, {"formula": "Bi2S3", "space_group": "Pnma", "share_of_atoms": 0.357, "formation_energy_eV_per_atom": -0.427, "structure_is_from": "the Materials Project"}, {"formula": "SnS2", "space_group": "P-3m1", "share_of_atoms": 0.143, "formation_energy_eV_per_atom": -0.492, "structure_is_from": "the Materials Project"}, {"formula": "Sn2S3", "space_group": "Pnma", "share_of_atoms": 0.119, "formation_energy_eV_per_atom": -0.491, "structure_is_from": "the Materials Project"}], "energy_above_that_mixture_meV_per_atom": 57}, "notes_on_the_results": {"notes": ["The values with spin–orbit coupling rest on a further run, with no atom moved. All the others leave it out. In our tests on four compounds of Pb, formation energies lay 0.12 eV per atom below measured enthalpies on average without the coupling, and 0.03 below with it. The states vary steeply with energy near the Fermi level, so their average can be far from the density at that level itself.", "The states at the Fermi level are averaged over about 0.1 eV. Its bands overlap so little that this average may be what gives it most of them, so they and the Sommerfeld coefficient are only rough.", "Through its 6 S, Bi shares edges with 2 Bi and 4 Sn, and corners with 6 Cu. Through its 4 S, Cu shares corners with 6 Bi and 6 Sn. Through its 6 S, Sn shares edges with 4 Bi and 2 Sn, and corners with 6 Cu.", "The formation energy is relative to rhombohedral Bi, fcc Cu, grey Sn and orthorhombic S₈.", "No lower state came from starting with parallel spins.", "Any gap is under 0.05 eV, as the valence and conduction bands touch or nearly do.", "With spin–orbit coupling it has no gap, as the valence and conduction bands overlap by at least 0.03 eV. Without it there is none, as they touch."]}, "run_times": {"relaxation_and_ground_state": ["The learned potential PET-MAD, first guess at the structure, which DFT may not use (14 atoms): 12 s on 4 vCPUs (AMD EPYC).", "r²SCAN single point, 2 runs (14 atoms): 10 s (3×3×3 k-mesh, spin-polarised) and 13 s (5×5×5 k-mesh, light settings) on 4 vCPUs (AMD EPYC).", "r²SCAN single point, 3 runs (14 atoms): from 8 s (5×5×5 k-mesh, spin-polarised, light settings) to 10 s (300 k-points) on 16 vCPUs (AMD EPYC), summing to 26 s.", "r²SCAN relaxation (14 atoms, 5×5×5 k-mesh, 5 steps): 12 s on 16 vCPUs (AMD EPYC).", "r²SCAN single point with band energies, 2 runs (14 atoms, 5×5×5 k-mesh): 14 s (bands at 153 k-points) and 28 s (bands at 434 k-points) on 16 vCPUs (AMD EPYC).", "r²SCAN single point with band energies (14 atoms, 5×5×5 k-mesh, bands at 14 k-points): 13 s on 4 vCPUs (AMD EPYC).", "r²SCAN single point with density of states (14 atoms, 4×4×4 k-mesh, 8×8×8 k-mesh for the density of states): 8 s on 16 vCPUs (AMD EPYC).", "r²SCAN+SOC single point with density of states (14 atoms, 4×4×4 k-mesh, 8×8×8 k-mesh for the density of states): 2.4 min on 16 vCPUs (AMD EPYC).", "r²SCAN+SOC single point with band energies (14 atoms, 4×4×4 k-mesh, bands at 12 k-points): 15 s on 16 vCPUs (AMD EPYC).", "Together these used 69 vCPU-minutes."]}}